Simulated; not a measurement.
{"formula": "CaZr4Ir5", "space_group": "P4/mmm", "property": "plasma frequency and Fermi velocity", "method": {"name": "r²SCAN", "program": "The DFT code and BoltzTraP2 26.3.1", "known_error": "In our tests on 28 metals, its plasma frequencies missed the measured ones by 13% in the median and were mostly too high, most of all in the magnets Fe and FeSn, at 1.7 and 2.6 times the measured."}, "notes": ["BoltzTraP2 interpolated the bands from 1848 irreducible k-points. The sums over the Fermi surface are at 300 K, without spin–orbit coupling. The plasma frequency is Drude's, unscreened. All electrons are taken to have one mean free path λ, which isn't calculated. Correlations that make electrons heavier are left out."], "values": {"plasma_frequency_eV": 4.64, "rms_fermi_velocity_1e5_m_per_s": 4.98, "resistivity_times_mean_free_path_1e-16_ohm_m2": 11.9, "lowest_plasma_frequency_eV": 4.18, "highest_plasma_frequency_eV": 4.86, "resistivity_times_mean_free_path_along_best_axis_1e-16_ohm_m2": 10.5, "resistivity_times_mean_free_path_along_worst_axis_1e-16_ohm_m2": 16.2}, "structure": {"cell": {"a": 3.266, "c": 17.312}, "sites": [["Ca", "1a", 0, 0, 0], ["Zr", "2g", 0, 0, 0.2071], ["Zr", "2g", 0, 0, 0.4037], ["Ir", "1d", 0.5, 0.5, 0.5], ["Ir", "2h", 0.5, 0.5, 0.1237], ["Ir", "2h", 0.5, 0.5, 0.3096]], "relaxed_in": "r²SCAN", "starting_structure": "a calculated one from the Alexandria database"}, "ground_state": {"method": "r²SCAN", "program": "dft", "energy_above_hull_meV_per_atom": 60, "magnetic_order": "none"}, "notes_on_the_results": {"notes": ["The plasma frequency is 4.86 eV in the ab plane and 4.18 along c, with a root mean square of 4.64. On their own k-mesh, these sums have 0.61 states per eV and atom at the Fermi level.", "The resistivity times λ is 10.5 × 10⁻¹⁶ Ω m² in the ab plane and 16.2 along c, with a harmonic mean of 11.9."]}, "run_times": {"this_property": ["r²SCAN single point with band energies (10 atoms, 288 k-points, bands at 56 k-points): 23 s on 4 vCPUs (AMD EPYC).", "r²SCAN single point with band energies, 9 runs (10 atoms, 288 k-points): from 12 s (bands at 128 k-points) to 26 s (bands at 924 k-points) on 16 vCPUs, summing to 3.1 min.", "BoltzTraP2, band interpolation and Boltzmann transport, 5 runs (10 atoms, 10 bands): from 7 s (56 irreducible k-points) to 41 s (1,848 irreducible k-points) on 4 vCPUs (AMD EPYC), summing to 79 s.", "Together these used 56 vCPU-minutes."]}}